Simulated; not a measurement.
{"formula": "CsPa2Br8", "space_group": "P-1", "property": "orbital make-up of the electronic states", "method": {"name": "r²SCAN+rVV10, with Löwdin's projections of the states", "program": "our DFT code", "known_error": "In our tests on 61 crystals, our DFT code and VASP agreed within 0.05 eV on a centre and 1 point on a share nine times in ten, but another choice of orbitals often changes a share by 10 to 60% of itself, and typically moves a centre by 0.1 eV, or by 0.3 for an early metal's d and 0.7 for a metal's p."}, "notes": ["Our DFT code projects the states on free atoms' orbitals, made orthogonal by Löwdin's method, and our own script averages over energy, so counts and shares are approximate.", "A shell's centre is the mean energy of the middle 80% of its filled states, over all its element's atoms, and its marks are the means around their 10% and 90% points. Its count includes its share of the bonds, so a formally empty shell has one too.", "Energies are from the valence-band top, and states are counted down to −12 eV, or −17 for Cs 5p, Pa 6d and Br 4p. A shell may have gaps between its marks, so its centre is a mean and needn't be a level. Weight in a distant band can pull a mark far out, and the centre too.", "In reality the 5f states of Pa are much changed by spin–orbit coupling and by correlation, which are left out, so their figures are only a rough guide.", "The shares of the highest filled and the lowest empty state are means over any states that are degenerate with them. Those within 0.3 eV can differ, since a flatter band nearby can outweigh that state.", "The rest of the states lies in shells that aren't named, such as most elements' outer s, or in no orbital, as between the atoms. Most metals' empty p shells aren't projected on, so their neighbours' counts and shares take in part of that weight.", "The empty d shell of Cs isn't projected on, so the other atoms' shares take in part of that weight.", "The d shell of Pa is wide enough to take in part of the neighbours' states, so its weight in the filled states can be too high.", "These states are calculated without spin–orbit coupling, which would split Br 4p and Cs 5p.", "The remaining notes are on the crystal's structure and ground state.", "Few compounds of Pa have been made, so a missing competing phase is likelier than usual.", "A partly filled 5f shell has several states in r²SCAN, and a calculation can end in one that is up to 0.1 eV per atom above the lowest, with another gap and another ranking of the magnetic orders. An order of the 5f electrons can distort a crystal far more here than it really does: in our tests it strained a cubic one by 3.5%.", "r²SCAN puts the filled 5f levels of protactinium too high and the empty ones too low, so the real gap may be much wider than r²SCAN's, as it was by 1.5 to 2 eV in our tests of three dioxides.", "With spin–orbit coupling a gap in r²SCAN+rVV10 is usually too narrow, so it needn't be nearer the real one than the gap without.", "r²SCAN+rVV10 can choose the wrong magnetic order, or give one to a crystal that really has none."], "caution": "The crystal's structure or ground state is in some doubt; see the notes after the results.", "structure": {"cell": {"a": 7.511, "b": 7.525, "c": 9.131, "alpha": 69.79, "beta": 76.36, "gamma": 65.41}, "sites": [["Cs", "1a", 0, 0, 0], ["Pa", "2i", 0.2762, 0.2356, 0.4832], ["Br", "2i", 0.1387, 0.6801, 0.3826], ["Br", "2i", 0.1745, 0.2539, 0.206], ["Br", "2i", 0.3245, 0.8163, 0.6488], ["Br", "2i", 0.3468, 0.2596, 0.757]], "relaxed_in": "r²SCAN+rVV10", "starting_structure": "a calculated one from the Alexandria database"}, "values": {"filled_shells": {"Cs 5p": {"electrons_per_atom": 6.0, "centre_eV": -9.15, "lower_mark_eV": -9.2, "upper_mark_eV": -9.1}, "Pa 6d": {"electrons_per_atom": 2.2, "centre_eV": null, "lower_mark_eV": null, "upper_mark_eV": -1.6}, "Pa 5f": {"electrons_per_atom": 1.9, "centre_eV": -1.09, "lower_mark_eV": -3.9, "upper_mark_eV": 0.0}, "Br 4p": {"electrons_per_atom": 5.3, "centre_eV": -3.77, "lower_mark_eV": -5.0, "upper_mark_eV": -2.7}}, "shares_within_0.3_eV_of_the_valence_band_top_percent": {"Pa 5f": 83, "Pa 6d": 13, "Br 4p": 3, "the rest": 1}, "shares_within_0.3_eV_of_the_conduction_band_bottom_percent": {"Pa 5f": 75, "Pa 6d": 18, "Br 4p": 4, "the rest": 3}, "shares_of_the_highest_filled_state_percent": {"Pa 5f": 97, "Pa 6d": 2, "Br 4p": 1}, "shares_of_the_lowest_empty_state_percent": {"Pa 5f": 87, "Pa 6d": 9, "Br 4p": 3, "the rest": 2}, "other_spins_edge_below_the_valence_band_top_eV": 2.42, "other_spins_edge_above_the_conduction_band_bottom_eV": 0.76, "top_and_bottom_have_opposite_spins": false}, "ground_state": {"method": "r²SCAN+rVV10", "program": "our DFT code", "energy_above_hull_meV_per_atom": 98, "magnetic_order": "ferromagnetic", "kind_of_order_is_decided_in_this_method": false}, "notes_on_the_results": {"notes": ["Part of Pa 6d lies far down, among the s bands, which pull its lower mark down to −15.9 eV, and can pull its centre too, which comes out at −5.49 eV, so neither is given as a value.", "The highest energy at which Cs 5p holds most of the states is −9.03 eV, and the next band begins 3.35 eV above that.", "The remaining notes are on the crystal's structure and ground state.", "The crystal's relaxation began in space group C2/m with 11 atoms in the primitive cell, and didn't keep that symmetry.", "The ground state's moments on protactinium are the spins alone, without the orbital moments that spin–orbit coupling brings. The real moments on protactinium, and their order, may be quite different, or they may vanish.", "The magnetic order is undecided, since the lowest states are too close to rank with confidence.", "The gap depends on the order: in r²SCAN+rVV10 and on the same k-points, another state, with opposed spins and no net moment, has a gap that is 0.19 eV wider."]}, "run_times": {"this_property": ["Our DFT code, r²SCAN+rVV10 single point with density of states (22 atoms, 36 k-points, 240-point k-mesh for the density of states, spin-polarised): 8.2 min on 16 vCPUs (Intel Xeon)."]}}